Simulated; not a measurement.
{"formula": "Cs2RbPuF6", "space_group": "Fm-3m", "property": "magnetic ground state among collinear orders", "method": {"name": "r²SCAN", "program": "dft", "known_error": "On compounds of Ce, Yb and the actinides in our tests, it told rightly whether a magnet has a net moment or is an antiferromagnet in 29 of 41, and gave moments to 30 of 43 that have no magnetic order."}, "notes": ["The moments are spins alone, and a site's is that within a sphere whose radius is about 0.4 of its atom's shortest bond.", "The values with spin–orbit coupling rest on a further run, with no atom moved and the spins started along c. All the others leave it out. A small change in an actinide's spin doesn't show that the coupling matters little.", "A partly filled 5f shell has several states in r²SCAN, and a calculation can end in one that is up to 0.1 eV per atom above the lowest, with another gap and another ranking of the magnetic orders.", "The moments on plutonium are the spins alone, without the orbital moment, which opposes the spin and is usually as large or larger. The real moments on plutonium, and their order, may be quite different, or they may vanish. With five 5f electrons plutonium's real moment is about 1 μB at most, and with six it is zero, so a larger spin here doesn't mean a larger real moment.", "r²SCAN puts the filled 5f levels of plutonium too high and the empty ones too low, so the real gap may be much wider than r²SCAN's, as it was by 1.5 to 2 eV in our tests of three dioxides.", "With spin–orbit coupling a gap in r²SCAN is usually too narrow, so it needn't be nearer the real one than the gap without."], "caution": "Some of these results are doubtful; see the notes after them.", "values": {"magnetic_order": "ferromagnetic", "kind_of_order_is_decided_in_this_method": false, "net_moment_μB_per_formula_unit": 5.0, "magnetisation_T": 0.24, "site_moments_μB": {"Pu": 4.35}, "with_spin_orbit": {"sizes_of_spin_moments_μB": {"Pu": 4.19}, "net_spin_moment_μB_per_formula_unit": 4.86}, "without_it_on_the_same_k_points": {"sizes_of_spin_moments_μB": {"Pu": 4.35}, "net_spin_moment_μB_per_formula_unit": 5.0}, "list_of_orders_from_another_structure_or_filling": [{"order": "spins opposed in none of the Pu–Pu pairs at 6.95 Å and all at 6.98 Å", "energy_meV_per_magnetic_atom": -0.1}, {"order": "parallel spins", "energy_meV_per_magnetic_atom": 0}, {"order": "spins opposed in all of the Pu–Pu pairs at 6.95 Å and half at 6.98 Å", "energy_meV_per_magnetic_atom": 0.1}, {"order": "spins opposed in half of the Pu–Pu pairs at 6.95 Å and half at 6.98 Å", "energy_meV_per_magnetic_atom": 0.1}]}, "structure": {"cell": {"a": 9.857}, "sites": [["Cs", "8c", 0.25, 0.25, 0.25], ["Rb", "4a", 0, 0, 0], ["Pu", "4b", 0.5, 0.5, 0.5], ["F", "24e", 0.2694, 0, 0]], "relaxed_in": "r²SCAN", "starting_structure": "a calculated one from the Alexandria database"}, "ground_state": {"method": "r²SCAN", "program": "dft", "energy_above_hull_meV_per_atom": 35}, "notes_on_the_results": {"notes": ["By their coarse meshes of k-points, the list's energies can be several meV off.", "The runs in the list of orders had another structure, spin state or filling of the orbitals than the ground state, so their energies don't measure the coupling of its spins.", "The lowest orders that were compared lie within 1 meV per magnetic atom of each other, so in this method the crystal would order only below about 10 K, if at all, unless other pairs of spins couple more strongly.", "The magnetic order is undecided, since the lowest states are too close to rank with confidence. One of them has opposed spins and no net moment, and the values are for another.", "This is the lowest state found from 11 collinear starts. The list's distances and energies, per Pu, are from rougher runs with fewer k-points, on one structure close to the final one. With the two compared states relaxed and with the full k-points, the best other state lies within 0.1 meV per Pu of it.", "Parallel spins gain 629 meV per Pu on leaving the crystal's symmetry, under which the electrons share a degenerate level's orbitals equally. That comes from filling some of those orbitals rather than others, together with the distortion, and mostly from the filling if the atoms hardly move.", "Spin–orbit coupling, which the search of orders leaves out, splits an f shell's levels by itself, so the real crystal may gain nothing by distorting.", "A distortion to a lower symmetry strains the crystal by up to 0.7% and shifts atoms by up to 0.02 Å, which is averaged out in the structure that is given. Before that averaging, Pu has 6 F (4 at 2.26 and 2 at 2.30 Å)."]}}